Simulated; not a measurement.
{"formula": "Ti2Fe2Co2InGa", "space_group": "P-4m2", "property": "electric field gradients and quadrupole couplings", "method": {"name": "r²SCAN", "program": "dft", "known_error": "In our tests on 74 crystals, none a known magnet or with a U, 83 quadrupole couplings lay typically 10% from the measured ones, but small ones can be far off, and in four salts with nearly degenerate d orbitals Fe's Mössbauer splittings were mostly 1.6 to 3 times too large."}, "notes": ["The gradients are for atoms at rest. Vzz is the tensor's principal value of largest size. A coupling is the size of eQVzz/h, for the isotope's tabulated quadrupole moment Q (Stone, IAEA, INDC(NDS)-0833, 2021). A site's number counts its element's sites in the structure's order.", "Spin–orbit coupling is left out, which can move the gradients at and beside In. In our tests it moved some heavy elements' by next to nothing, and Bi's in Bi₂Se₃ by over half.", "The gradients are those of the magnetic state, whose order, uneven filling of the orbitals or slight distortion can give a site a gradient or an asymmetry that the structure's symmetry forbids. Where it makes a site's atoms differ, the largest is given. An NQR line leaves out the hyperfine field of that order, which would split it.", "The remaining notes are on the crystal's structure and ground state.", "r²SCAN puts the magnetic metals Cr, Fe and Co too low in energy beside many of their compounds, so one that has been made can seem unstable, most of all where that element is among its competing phases.", "r²SCAN can give a metal moments that are too large, or that the real one lacks, and can choose the wrong order."], "caution": "Some of these results are doubtful; see the notes after them.", "structure": {"cell": {"a": 4.274, "c": 5.884}, "sites": [["Ti", "1a", 0, 0, 0], ["Ti", "1c", 0.5, 0.5, 0.5], ["Fe", "2g", 0, 0.5, 0.2617], ["Co", "2g", 0, 0.5, 0.7367], ["In", "1b", 0.5, 0.5, 0], ["Ga", "1d", 0, 0, 0.5]], "relaxed_in": "r²SCAN", "starting_structure": "a calculated one from the Open Quantum Materials Database"}, "values": {"sites": {"Ti1": {"Vzz_1e21_V_per_m2": 0.77, "asymmetry": 0.0, "isotope": "49Ti", "quadrupole_coupling_size_MHz": 4.6, "highest_NQR_line_MHz": 0.986}, "Ti2": {"Vzz_1e21_V_per_m2": 0.87, "asymmetry": 0.0, "isotope": "49Ti", "quadrupole_coupling_size_MHz": 5.21, "highest_NQR_line_MHz": 1.12}, "Fe": {"Vzz_1e21_V_per_m2": -2.27, "asymmetry": 0.85}, "Co": {"Vzz_1e21_V_per_m2": -0.93, "asymmetry": 0.95, "isotope": "59Co", "quadrupole_coupling_size_MHz": 9.45, "highest_NQR_line_MHz": 1.83}, "In": {"Vzz_1e21_V_per_m2": 1.39, "asymmetry": 0.0, "isotope": "115In", "quadrupole_coupling_size_MHz": 25.9, "highest_NQR_line_MHz": 4.31}, "Ga": {"Vzz_1e21_V_per_m2": 0.66, "asymmetry": 0.0, "Vzz_axis": "along c", "isotope": "69Ga", "quadrupole_coupling_size_MHz": 2.71, "highest_NQR_line_MHz": 1.36}}}, "ground_state": {"method": "r²SCAN", "program": "dft", "energy_above_hull_meV_per_atom": 137, "magnetic_order": "antiferromagnetic"}, "notes_on_the_results": {"notes": ["By Löwdin's projections, Ga's p orbital along the axis of Vzz holds 0.96 electrons, and the two across it 0.98 each on average. These counts move charge from anions to cations, so they compare only between sites with like neighbours, and to about 0.03 electron. In our tests an imbalance of under 0.2 electron followed the gradient poorly.", "At Ti1, Ti2, Fe, Co and In, a coarser mesh of k-points may change the gradient by up to a quarter, or by 0.04 × 10²¹ V/m² where it is small.", "Where the asymmetry is near 1, Vzz's sign and axis say little."]}, "run_times": {"this_property": ["r²SCAN single point with electric field gradients, 2 runs (8 atoms, spin-polarised): 2.6 min (1,694 k-points) and 3.6 min (3,600 k-points) on 16 vCPUs (AMD EPYC).", "r²SCAN single point (8 atoms, 864 k-points, spin-polarised): 68 s on 16 vCPUs (AMD EPYC).", "Together these used 2.0 vCPU-hours."]}}